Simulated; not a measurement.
{"formula": "CdZnO2", "space_group": "Pna2_1", "property": "refractive index and optical absorption", "method": {"name": "r²SCAN by independent particles, moved to HSE06's gap, without excitons, local fields, phonons or spin–orbit coupling", "program": "dft", "known_error": "In our tests on 54 crystals with direct gaps over 1.2 eV, it missed the refractive index measured below the gap by 3% on average, while Abbe numbers were about a quarter too high, and absorption near the edge was often only half the measured."}, "notes": ["The onsets share the error of HSE06's gap. In our tests on 31 oxides and halides of Zn, Cd, Ga, In, Ge, Sn or Sb, HSE06's gap was nearly always narrower than the measured one, by 0.55 eV on average.", "The remaining notes are on the crystal's structure and ground state.", "The gap of an oxide of Zn, Cd, In or tetravalent Sn in r²SCAN is often half the real one."], "caution": "Some of these results are doubtful; see the notes after them.", "structure": {"cell": {"a": 5.897, "b": 6.894, "c": 5.449}, "sites": [["Cd", "4a", 0.0898, 0.1229, 0], ["Zn", "4a", 0.0765, 0.6266, 0.0029], ["O", "4a", 0.0613, 0.6076, 0.3638], ["O", "4a", 0.1004, 0.1423, 0.4073]], "relaxed_in": "r²SCAN", "starting_structure": "a calculated one from the Alexandria database"}, "values": {"refractive_index_at_long_wavelengths": 2.14, "electronic_permittivity": 4.56, "refractive_index_at_589_nm": 2.27, "refractive_index_at_589_nm_by_polarisation": {"along a": 2.23, "along b": 2.24, "along c": 2.32}, "birefringence_at_long_wavelengths": 0.014, "birefringence_at_589_nm": 0.09, "abbe_number": null, "onset_of_direct_absorption_at_1_per_μm_eV": 1.61, "onset_above_band_gap_eV": 0.01, "onset_of_direct_absorption_at_10_per_μm_eV": 2.14, "direct_absorption_at_589_nm_per_μm": 9.8, "efficiency_of_an_ideal_solar_cell_0.5_μm_thick_by_direct_absorption_percent": 30.0}, "ground_state": {"method": "r²SCAN", "program": "dft", "energy_above_hull_meV_per_atom": 41, "magnetic_order": "none"}, "notes_on_the_results": {"notes": ["Every transition is moved up by 1.12 eV, which makes the least direct gap 1.60 eV, as in HSE06. That is also its band gap.", "The transition across r²SCAN's least direct gap, at Γ, is allowed: its Kane energy 2|p|²/m is 2.8 eV, as a mean over polarisations (4.2 along a, 4.2 along b and 0.00 along c). That is summed over the 2 transitions within about 0.03 eV of the lowest. Another strong transition lies only 0.11 eV higher, and isn't counted.", "Some polarisation reaches 1 per μm at 1.60 eV, and at 1.71 eV all of them do, a spread of 0.10 eV. By axis, it is first reached at 1.60 eV along a, 1.60 eV along b and 1.71 eV along c.", "Up to 9 eV, the mean ε₂, smoothed, has peaks of 2.1 at 2.2 eV and 2.3 at 8.0 eV.", "Light of 589 nm lies above the direct gap, so the index there is the real part of a complex one, which we haven't tested and which can change fast with the wavelength. The mean index doesn't rise from 656 nm to 486, where it is 2.40 and 2.10, so it has no Abbe number.", "Sunlight (AM1.5G) offers 25.3 mA/cm² above the band gap of 1.60 eV, of which a film 500 nm thick on a mirror, with no reflection at its front, absorbs 24.9. With only the radiative loss of a perfect absorber with that gap, a film's efficiency would be 30.0%. That is as uncertain as the absorption near the edge.", "The shift exceeds the gap that it corrects, so the strength of the absorption near the edge is uncertain.", "The remaining notes are on the crystal's structure and ground state.", "Learned potentials relaxed some other structures of this formula and put them higher, and DFT didn't calculate them, so one may still be lower."]}, "run_times": {"this_property": ["HSE06 single point (16 atoms, 90 k-points): 72 s on 16 vCPUs (AMD EPYC).", "r²SCAN single point with independent-particle optics, 2 runs (16 atoms, 150 k-points): 48 s (1 k-point for the optics, 19 empty bands) and 19 min (48 empty bands) on 4 vCPUs (Intel Xeon).", "Together these used 96 vCPU-minutes."]}}